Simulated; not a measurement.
{"formula": "ScMg6Zn6", "space_group": "Immm", "property": "relaxed structure and formation energy", "method": {"name": "r²SCAN", "program": "dft", "known_error": "On alloys and other crystals with few anions or none in our tests, it missed measured formation enthalpies by 0.05 eV per atom and volumes by 1.5% on average. Its competing phases and elements may have used any of our builds. Put on one zero, their energies agreed within 0.13 meV per atom in nine of ten, but about one magnetic run in fifty ended in another state."}, "notes": ["A learned potential took the relaxation's first steps, and DFT finished it. No distortion of lower symmetry was looked for, except any that an order of spins or orbitals brings, so the crystal may be unstable against one.", "The hull is built from a list of measured and predicted phases of these elements, in the same method. Most of those were relaxed by a learned potential and then loosely by DFT, which in a few left the potential's cell as it was.", "In our tests the cohesive energies of 22 transition metals missed by 0.4 eV per atom on average, and a compound carries its elements' errors in proportion.", "The states at the Fermi level are averaged over about 0.1 eV.", "A label such as Mg1 counts that element's sites, in the structure's order.", "The formation energy is relative to hcp Sc (ferromagnetic in r²SCAN, unlike the real metal; the moments lower that metal by about 40 meV per Sc atom), hcp Mg and hcp Zn.", "Our list of phases has no other structure of this formula, so none was compared."], "structure": {"cell": {"a": 5.259, "b": 9.267, "c": 9.496}, "sites": [["Sc", "2a", 0, 0, 0], ["Mg", "4g", 0, 0.3446, 0], ["Mg", "4h", 0, 0.312, 0.5], ["Mg", "4i", 0, 0, 0.3442], ["Zn", "4j", 0.5, 0, 0.2241], ["Zn", "8k", 0.25, 0.25, 0.25]], "relaxed_in": "r²SCAN", "before_relaxation": {"source": "a calculated one from the Alexandria database", "space_group": "Immm", "cell": {"a": 5.42, "b": 9.286, "c": 9.479}, "sites": [["Sc", "2a", 0, 0, 0], ["Mg", "4g", 0, 0.3433, 0], ["Mg", "4h", 0, 0.3125, 0.5], ["Mg", "4i", 0, 0, 0.3438], ["Zn", "4j", 0.5, 0, 0.2276], ["Zn", "8k", 0.25, 0.25, 0.25]]}}, "values": {"formation_energy_eV_per_atom": -0.135, "energy_above_hull_meV_per_atom": 43, "cohesive_energy_eV_per_atom": 1.91, "band_gap_eV": 0.0, "states_at_fermi_level_per_eV_per_atom": 0.26, "unenhanced_sommerfeld_coefficient_mJ_per_K2_per_mol_of_atoms": 0.61, "density_g_per_cm3": 4.18, "volume_Å3_per_atom": 17.8, "magnetic_order": "none", "dimensions_of_bonding": 3, "is_polar": false, "nearest_neighbours_Å": {"Zn–Zn": 2.63, "Mg–Zn": 2.75, "Sc–Mg": 3.15}, "neighbours": {"Sc": "8 Mg (4 at 3.15, 2 at 3.19 and 2 at 3.27 Å) and 12 Zn (4 at 3.38 and 8 at 3.57 Å)", "Mg1": "6 Zn (4 at 2.85 and 2 at 2.99 Å), 7 Mg (1 at 2.88, 2 at 3.00 and 4 at 3.34 Å) and 1 Sc at 3.19 Å", "Mg2": "6 Zn (2 at 2.75 and 4 at 2.77 Å), 4 Mg (2 at 3.00 and 2 at 3.25 Å) and 2 Sc at 3.15 Å", "Mg3": "6 Zn (4 at 2.81 and 2 at 2.87 Å), 7 Mg (1 at 2.96, 2 at 3.25 and 4 at 3.34 Å) and 1 Sc at 3.27 Å", "Zn1": "4 Zn at 2.68 Å, 6 Mg (2 at 2.75, 2 at 2.87 and 2 at 2.99 Å) and 2 Sc at 3.38 Å [distorted icosahedron]", "Zn2": "4 Zn (2 at 2.63 and 2 at 2.68 Å), 6 Mg (2 at 2.77, 2 at 2.81 and 2 at 2.85 Å) and 2 Sc at 3.57 Å [icosahedron]"}, "lowest_mixture_of_other_formulas": [{"formula": "MgZn2", "space_group": "P6_3/mmc", "share_of_atoms": 0.462, "formation_energy_eV_per_atom": -0.165, "structure_is_from": "the Materials Project"}, {"formula": "ScMgZn2", "space_group": "Fm-3m", "share_of_atoms": 0.308, "formation_energy_eV_per_atom": -0.33, "structure_is_from": "the Materials Project"}, {"formula": "Mg", "share_of_atoms": 0.231}], "energy_above_that_mixture_meV_per_atom": 43}, "notes_on_the_results": {"notes": ["No lower state came from starting with parallel or opposed spins."]}, "run_times": {"relaxation_and_ground_state": ["The learned potential PET-MAD, first guess at the structure, which DFT may not use (13 atoms): 10 s on 4 vCPUs (Intel Xeon).", "r²SCAN single point, 6 runs (13 atoms): from 6 s (160 k-points, light settings) to 33 s (160 k-points, spin-polarised, light settings) on 4 vCPUs, summing to 1.8 min.", "r²SCAN single point, 4 runs: from 9 s (13 atoms, 384 k-points) to 14 s (26 atoms, 80 k-points, spin-polarised, light settings) on 16 vCPUs, summing to 46 s.", "r²SCAN relaxation, 2 runs (13 atoms): 14 s (160 k-points, 5 steps) and 23 s (384 k-points, 4 steps) on 16 vCPUs (Intel Xeon).", "r²SCAN single point with band energies (13 atoms, 180 k-points, bands at 204 k-points): 17 s on 16 vCPUs (Intel Xeon).", "Together these used 34 vCPU-minutes."]}}